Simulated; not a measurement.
{"formula": "Zn3(AsO4)2", "space_group": "C2/c", "property": "spin–orbit splittings at the band edges", "method": {"name": "r²SCAN with spin–orbit coupling", "program": "dft", "known_error": "In our tests on 11 semiconductors with no atom heavier than tellurium, r²SCAN's split-off energies were typically 5% under the measured ones (in Carrier and Wei, arXiv:cond-mat/0403409), while its gaps are usually too narrow, and its spin splittings have had only one test against measurement (Sakano et al., arXiv:1205.3005)."}, "notes": ["The bands, and so the gap, were made self-consistent with spin–orbit coupling, with no atom moved.", "The crystal has an inversion, which with time reversal keeps every level twofold, so no band's spins are split.", "The remaining notes are on the crystal's structure and ground state.", "The gap in r²SCAN is typically 20 to 30% too narrow, by our tests."], "structure": {"cell": {"a": 8.408, "b": 5.918, "c": 14.674, "beta": 107.53}, "sites": [["Zn", "4e", 0, 0.2506, 0.25], ["Zn", "8f", 0.2552, 0.0646, 0.932], ["As", "8f", 0.1515, 0.0796, 0.6298], ["O", "8f", 0.0267, 0.0333, 0.3567], ["O", "8f", 0.1003, 0.319, 0.567], ["O", "8f", 0.2089, 0.3934, 0.2615], ["O", "8f", 0.2262, 0.1073, 0.0642]], "relaxed_in": "r²SCAN", "starting_structure": "a guess, made by putting other elements into another crystal's structure, and relaxing or resizing it with learned potentials"}, "values": {"r²SCAN_gap_without_the_coupling_eV": 3.15, "r²SCAN_gap_with_the_coupling_eV": 3.15, "valence_top_at": "Γ", "conduction_bottom_at": "Γ", "valence_spin_splitting_meV": 0, "valence_spin_splitting_coefficient_α_eV_Å": 0, "conduction_spin_splitting_meV": 0, "conduction_spin_splitting_coefficient_α_eV_Å": 0}, "ground_state": {"method": "r²SCAN", "program": "dft", "energy_above_hull_meV_per_atom": 0, "magnetic_order": "none"}, "notes_on_the_results": {"notes": ["Without the coupling, neither edge is a threefold level that lies clear of the other bands, so no split-off energy is given."]}, "run_times": {"this_property": ["r²SCAN+SOC single point with band energies (26 atoms, 24 k-points, with a search for the band edges over many further k-points): 24 s on 16 vCPUs (AMD EPYC)."]}}